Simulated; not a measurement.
{"formula": "V5Mn3", "space_group": "P4/mmm", "property": "magnetic ground state among collinear orders", "method": {"name": "r²SCAN", "program": "dft", "known_error": "On metals of V to Ni other than oxides and halides in our tests, it told rightly whether a magnet has a net moment or is an antiferromagnet in 82 of 96, made strong magnets' net moments 14% too large on average, and gave moments to 13 of 22 that have no magnetic order. Its competing phases and elements may have used any of our builds. Put on one zero, their energies agreed within 0.13 meV per atom in nine of ten, but about one magnetic run in fifty ended in another state."}, "notes": ["The moments are spins alone, and a site's is that within a sphere whose radius is about 0.4 of its atom's shortest bond.", "A label such as V1 counts that element's sites, in the structure's order.", "The polarisation is averaged over about 0.1 eV, and is negative since it favours the spin of the negative moments.", "Moments that are too large can reverse the polarisation's sign, as they do in iron.", "In our tests r²SCAN made most magnetic metals' net moments too large, a few by over half. A weak moment can be several times too large, and even a large one may not be real.", "r²SCAN's large moments on V made several metals' volumes over 5% too large in our tests."], "caution": "Some of these results are doubtful; see the notes after them.", "values": {"magnetic_order": "ferrimagnetic", "kind_of_order_is_decided_in_this_method": true, "net_moment_μB_per_formula_unit": 0.02, "magnetisation_T": 0.002, "site_moments_μB": {"V1": -1.56, "V2": -1.18, "V3": 1.03, "Mn1": -1.7, "Mn2": 2.0}, "spin_polarisation_at_fermi_level_percent": -13, "list_of_orders": [{"order": "the ground state's order (spins opposed in all of the Mn1–V3 pairs at 2.52 Å, all of the Mn2–V2 pairs at 2.53 Å, all of the Mn2–V1 pairs at 2.54 Å and all of the V2–V3 pairs at 2.58 Å)", "energy_meV_per_magnetic_atom": 0}, {"order": "spins opposed in all of the Mn1–V3 pairs at 2.52 Å, all of the Mn2–V2 pairs at 2.53 Å, all of the Mn2–V1 pairs at 2.54 Å and none of the V2–V3 pairs at 2.58 Å (0.6 to 1.6 μB on V)", "energy_meV_per_magnetic_atom": 13.9}, {"order": "spins opposed in all of the Mn1–V3 pairs at 2.52 Å and all of the Mn2–V1 pairs at 2.54 Å (0.2 to 0.9 μB on only 3/5 of the V and 0.2 to 1.6 μB on only 2/3 of the Mn)", "energy_meV_per_magnetic_atom": 40}]}, "structure": {"cell": {"a": 2.924, "c": 11.818}, "sites": [["V", "1a", 0, 0, 0], ["V", "2g", 0, 0, 0.2469], ["V", "2h", 0.5, 0.5, 0.378], ["Mn", "1b", 0, 0, 0.5], ["Mn", "2h", 0.5, 0.5, 0.1243]], "relaxed_in": "r²SCAN", "starting_structure": "a calculated one from the Open Quantum Materials Database"}, "ground_state": {"method": "r²SCAN", "program": "dft", "energy_above_hull_meV_per_atom": 13}, "notes_on_the_results": {"notes": ["By their coarse meshes of k-points, the list's energies can be several meV off.", "Spins are opposed in all of the Mn1–V3 pairs at 2.52 Å and in all of the Mn2–V2 pairs at 2.53 Å.", "This is the lowest state found from 83 collinear starts. The list's distances and energies, per V or Mn atom, are from rougher runs with fewer k-points, on the structure relaxed from parallel spins. Some spins of a parallel start turned over by themselves, so there is no relaxed parallel state to compare with. The list leaves out further states, from +40 up."]}}